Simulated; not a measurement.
{"formula": "LaAu2As2", "space_group": "Cmcm", "property": "Bader charges", "method": {"name": "r²SCAN, with Bader's analysis of the density", "program": "our DFT code", "known_error": "In our tests on over 100 crystals, our DFT code's and VASP's mean charges of an element differed by 0.01 e in the median, and by about 0.3 e at most, in perchlorates, where our DFT code's match a calculation with all the electrons."}, "notes": ["A Bader charge is not an oxidation state: in a salt it's usually smaller, and in an alloy it also counts how the atoms share the space.", "Our own script averages the atoms' charges, and gives any maximum of the density on a bond between two like atoms of a non-metal or metalloid to those atoms.", "Electrons between the atoms, as in an electride, count as an atom's unless the density has a maximum there.", "The values leave out spin–orbit coupling."], "values": {"mean_charges_e": {"La": 1.61, "Au": -0.15, "As": -0.65}, "mean_basin_volumes_Å3": {"La": 21.1, "Au": 19.1, "As": 24.2}}, "structure": {"cell": {"a": 4.152, "b": 25.141, "c": 4.123}, "sites": [["La", "4c", 0, 0.154, 0.25], ["Au", "4c", 0, 0.5403, 0.25], ["Au", "4c", 0, 0.9562, 0.25], ["As", "4c", 0, 0.3874, 0.25], ["As", "4c", 0, 0.7502, 0.25]], "relaxed_in": "r²SCAN", "starting_structure": "a calculated one from the Alexandria database"}, "ground_state": {"method": "r²SCAN", "program": "our DFT code", "energy_above_hull_meV_per_atom": 41, "magnetic_order": "none"}, "run_times": {"this_property": ["Our DFT code, r²SCAN single point with Bader charges (10 atoms, 384 k-points): 34 s on 4 vCPUs (AMD EPYC)."]}}